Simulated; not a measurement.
{"formula": "Sc2InIrO8", "space_group": "Cmmm", "property": "electric field gradients and quadrupole couplings", "method": {"name": "r²SCAN", "program": "dft", "known_error": "These runs use the DFT code's usual PAW data, as the ground state did."}, "notes": ["The gradients are for atoms at rest. Vzz is the tensor's principal value of largest size. A coupling is the size of eQVzz/h, for the isotope's tabulated quadrupole moment Q (Stone, IAEA, INDC(NDS)-0833, 2021). A site's number counts its element's sites in the structure's order.", "Spin–orbit coupling is left out, which can move the gradients at and beside In and Ir. In our tests it moved some heavy elements' by next to nothing, and Bi's in Bi₂Se₃ by over half.", "The gradients are those of the magnetic state, whose order, uneven filling of the orbitals or slight distortion can give a site a gradient or an asymmetry that the structure's symmetry forbids. Where it makes a site's atoms differ, the largest is given. An NQR line leaves out the hyperfine field of that order, which would split it.", "The gradient at Ir depends on how its open d shell is filled, which spin–orbit coupling, left out here, can change. In our tests on four salts of Fe with nearly degenerate d orbitals, the splittings were mostly 1.6 to 3 times too large.", "The remaining notes are on the crystal's structure and ground state.", "Without a U, r²SCAN can turn an insulating oxide or halide with moments into a metal.", "The magnetic orders were compared without spin–orbit coupling, which is strong on Ir, and can change which is lowest.", "r²SCAN can give a metal moments that are too large, or that the real one lacks, and can choose the wrong order."], "caution": "Some of these results are doubtful; see the notes after them.", "structure": {"cell": {"a": 6.609, "b": 6.791, "c": 6.448}, "sites": [["Sc", "4k", 0, 0, 0.2452], ["In", "2b", 0.5, 0, 0], ["Ir", "2c", 0.5, 0, 0.5], ["O", "4g", 0.1928, 0, 0], ["O", "4h", 0.2137, 0, 0.5], ["O", "8n", 0, 0.3088, 0.2858]], "relaxed_in": "r²SCAN", "starting_structure": "a calculated one from the Alexandria database"}, "values": {"sites": {"Sc": {"Vzz_1e21_V_per_m2": -2.42, "asymmetry": 0.06, "isotope": "45Sc", "quadrupole_coupling_size_MHz": 12.9, "highest_NQR_line_MHz": 2.76}, "In": {"Vzz_1e21_V_per_m2": -22.0, "asymmetry": 0.62, "isotope": "115In", "quadrupole_coupling_size_MHz": 411, "highest_NQR_line_MHz": 66.3}, "Ir": {"Vzz_1e21_V_per_m2": -15.7, "asymmetry": 0.14, "Vzz_axis": "along c", "isotope": "191Ir", "quadrupole_coupling_size_MHz": 309, "highest_NQR_line_MHz": 155}, "O1": {"Vzz_1e21_V_per_m2": 6.27, "asymmetry": 0.02, "isotope": "17O", "quadrupole_coupling_size_MHz": 3.88, "highest_NQR_line_MHz": 1.16}, "O2": {"Vzz_1e21_V_per_m2": 6.55, "asymmetry": 0.76, "isotope": "17O", "quadrupole_coupling_size_MHz": 4.06, "highest_NQR_line_MHz": 1.12}, "O3": {"Vzz_1e21_V_per_m2": 5.85, "asymmetry": 0.34, "isotope": "17O", "quadrupole_coupling_size_MHz": 3.62, "highest_NQR_line_MHz": 1.06}}}, "ground_state": {"method": "r²SCAN", "program": "dft", "energy_above_hull_meV_per_atom": 93, "magnetic_order": "ferromagnetic", "kind_of_order_is_decided_in_this_method": false}, "notes_on_the_results": {"notes": ["By Löwdin's projections in the DFT code, Ir's d orbitals hold 6.43 electrons, and dxy + dx²−y² − (dxz + dyz)/2 − dz² is −0.09, with z along the axis of Vzz. These counts move charge from anions to cations, so they compare only between sites with like neighbours, and to about 0.03 electron. A positive imbalance makes Vzz more positive, but uneven p orbitals, which aren't counted, often outweigh it.", "The gradient at Ir is less sure than the known error says.", "At Sc, In, O1, O2 and O3, a coarser mesh of k-points may change the gradient by up to a quarter, or by 0.04 × 10²¹ V/m² where it is small.", "The remaining notes are on the crystal's structure and ground state.", "The magnetic order is undecided, since the lowest states are too close to rank with confidence.", "Spin–orbit coupling takes the ground state's density of states at the Fermi level from 0.16 to 0.22 per eV per atom."]}, "run_times": {"this_property": ["r²SCAN single point with electric field gradients (12 atoms, 1,372 k-points, spin-polarised): 54 s on 16 vCPUs (Intel Xeon).", "r²SCAN single point with electric field gradients on a coarser k-mesh as a check (12 atoms, 640 k-points, spin-polarised): 57 s on 4 vCPUs (Intel Xeon).", "r²SCAN single point (12 atoms, 768 k-points, spin-polarised): 40 s on 16 vCPUs (AMD EPYC).", "Together these used 29 vCPU-minutes."]}}